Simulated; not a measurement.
{"formula": "Ga2O3", "space_group": "C2/m", "property": "the bulk modulus, at the volume where the RPA's energy is least", "method": {"name": "the RPA on the bulk modulus, starting from the crystal as relaxed in r²SCAN", "program": "VASP 6.6.1; our DFT code", "by_quantity": ["bulk modulus: RPA"], "in_general": "Exact exchange plus correlation in the random-phase approximation (RPA), on r²SCAN's orbitals, at five volumes, without vibrations. The ground state's own method gives the curve's shape. Against measurements listed by Goldzak et al. (2022) and Levämäki et al. (2014), it missed on average by 2% for seven simple insulators, 4% for ten nonmagnetic transition metals and 7% for five soft metals. r²SCAN missed by 3, 8 and 6%. VASP gives the exchange and correlation energies, or our DFT code for a soft metal, and in a check the other repeats them. Our own scripts choose the cells, combine and extrapolate the runs, and fit the curve.", "caveats": ["The error is judged from the energies' scatter and their changes with the settings, and from the error of the volume, on which a modulus depends steeply. It leaves out the RPA's own error."]}, "notes": ["VASP calculated the energy by the RPA, with exact exchange, on r²SCAN's orbitals, at 8.60, 9.50, 10.50, 11.61 and 12.83 Å³ per atom. The cell's shape changes as it does under a slight pressure in r²SCAN. At each volume, r²SCAN relaxed the atoms.", "The error is judged from the energies' scatter and their changes with the settings, and from the error of the volume, on which a modulus depends steeply. It leaves out the RPA's own error. The calculations went as far as 48 k-points."], "values": {"bulk_modulus_by_the_RPA_in_GPa": 191}, "structure": {"cell": {"a": 12.257, "b": 3.039, "c": 5.808, "beta": 103.8}, "sites": [["Ga", "4i", 0.0905, 0, 0.2948], ["Ga", "4i", 0.3413, 0, 0.1855], ["O", "4i", 0.1642, 0, 0.6091], ["O", "4i", 0.1733, 0, 0.0635], ["O", "4i", 0.4963, 0, 0.7562]], "relaxed_in": "r²SCAN", "starting_structure": "a measured one from the Crystallography Open Database"}, "notes_on_the_results": {"notes": ["Bulk modulus by the RPA: 191 ± 10 GPa, at zero pressure and without vibrations. That is at 10.48 Å³ per atom, where its energy is least.", "From the same cells r²SCAN gives 184 GPa, at its own 10.50 Å³ per atom. The two methods' own moduli differ by no more than the error, so this doesn't settle which is the larger.", "At those volumes the RPA's energy lies 271, 61, 0, 55 and 202 meV per atom above the lowest of them, and r²SCAN's figures are 265, 63, 0, 56 and 205.", "r²SCAN's curve is scaled and tilted to fit the RPA's energies, which scatter about it by 2.6 meV per atom. The symmetry is kept, so nothing here tests whether the crystal is stable."], "on_the_method": {"uncertainty_of_the_calculation": {"bulk modulus": "10 GPa"}}}, "run_times": {"this_calculation": ["Our DFT code, r²SCAN relaxation in a fixed cell, 9 runs (10 atoms, 405 k-points): from 11 s (2 steps) to 91 s (7 steps) on 16 vCPUs, summing to 7.0 min."]}}